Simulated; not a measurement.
{"formula": "Li(O2)4", "space_group": "R-3m", "property": "magnetic ordering temperature, exchange couplings and magnons", "method": {"name": "r²SCAN linear response, with a classical Monte Carlo", "program": "The DFT code and UppASD 6.0.2", "known_error": "Our tests had too few crystals with such spins to give its error, but a weak ferromagnet's temperature can be over ten times too high."}, "notes": ["These values belong to the calculated collinear order, which may well not be the real one, and another order would have others.", "The spins are turned slightly, with all the electrons free to relax, and the energy is mapped on E = −Σ J e·e over pairs of unit vectors, so a positive J favours parallel spins.", "The response is on a k-mesh of 891 points, with 102 empty bands and a smearing of 0.1 eV.", "The Curie–Weiss temperature is much rougher than an ordering temperature, and can have the wrong sign where couplings compete.", "An element's sites are numbered as they come in the structure.", "The remaining notes are on the crystal's structure and ground state.", "r²SCAN can give a metal moments that are too large, or that the real one lacks, and can choose the wrong order."], "caution": "Some of these results are doubtful; see the notes after them.", "structure": {"cell": {"a": 5.764, "c": 11.387}, "sites": [["Li", "3a", 0, 0, 0], ["O", "6c", 0, 0, 0.4472], ["O", "18h", 0.1661, 0.8339, 0.7789]], "relaxed_in": "r²SCAN", "starting_structure": "a calculated one from the Materials Project"}, "values": {"curie_temperature_K": null}, "ground_state": {"method": "r²SCAN", "program": "dft", "energy_above_hull_meV_per_atom": 56, "magnetic_order": "ferrimagnetic", "kind_of_order_is_decided_in_this_method": false}, "notes_on_the_results": {"notes": ["None of the figures below is given as a value, since its spins lie on molecules or small clusters, whose atoms turn together, and the model takes each atom for a spin of its own.", "An oxide or a halide without a gap is often a false metal, whose couplings can be far from the real crystal's.", "In this calculation it is a metal. Its spins are O2 0.80 and O1 0.90 μB, with what they induce around them.", "The chief couplings in meV, each with the first atom's number of such neighbours and how their spins lie: O1–O1 +781.1 (1 at 1.20 Å, parallel); O2–O2 +635.2 (1 at 1.24 Å, parallel), +4.6 (2 at 2.87 Å, parallel), +6.5 (2 at 2.89 Å, parallel), +0.17 (2 at 3.05 Å, parallel); O2–O1 +0.08 to +0.16 (2 at 2.88 Å, opposed), −14.5 (2 at 3.13 Å, opposed).", "All of one atom's couplings add up to: O2 +677, O1 +868 meV. In such a sum each counts as positive where it favours this order. The model fades them out between 7 and 14 Å, and each sum is of the faded ones, though the chief couplings are given whole. In the model, parallel spins lie 41 meV per spin above this order, with the structure held.", "In the model this order is stable against every small turn, so no spiral, canting or other order lies lower.", "In a classical Monte Carlo (UppASD) it orders at 223 K, against 3090 K in mean field. Many other orders have almost the same energy, and the order in which the simulated sample began may only be frozen in, so the Monte Carlo's figure is an upper bound. The Curie–Weiss temperature is +2500 K. In a ferrimagnet the Curie–Weiss temperature describes only the susceptibility far above the transition, and says little about the transition itself.", "Magnons, by UppASD's linear spin-wave theory without anisotropy: their band is 3660 meV wide, and the stiffness D of ħω = Dq² is 166 meV Å², the geometric mean of three principal values that run from 25 to 420. That is an exchange stiffness A of 1.8 pJ/m. The higher magnons would be broadened by the electrons' spin flips.", "The remaining notes are on the crystal's structure and ground state.", "The crystal's relaxation began in space group Cm with 9 atoms in the primitive cell, and ended within 0.03 Å of the higher symmetry of space group R-3m.", "The magnetic order is undecided, since the lowest states are too close to rank with confidence.", "The crystal's O₂ or O₃ groups have unpaired electrons, which r²SCAN spreads into a band. The superoxides of K, Rb and Cs are really insulators (Kováčik et al., 2012, arXiv:1206.1423), and this crystal may well be one too."]}, "run_times": {"this_property": ["r²SCAN single point (9 atoms, 144 k-points, spin-polarised, light settings): 8 s on 4 vCPUs (AMD EPYC).", "r²SCAN single point with exchange couplings (9 atoms, 891 k-points, spin-polarised): 62 min on 16 vCPUs (AMD EPYC).", "UppASD, classical Heisenberg Monte Carlo temperature scan with the model's ground state and spin waves (8 spins and 3,380 couplings per cell, supercells of some thousands of spins): 22 s on 16 vCPUs (Intel Xeon).", "Together these used 17 vCPU-hours."]}}